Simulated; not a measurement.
{"formula": "Eu11Cd6Sb12", "space_group": "C2/m", "property": "magnetic ground state among collinear orders", "method": {"name": "r²SCAN+rVV10", "program": "dft", "known_error": "On compounds whose moments are Eu's in our tests, it told rightly whether a magnet has a net moment or is an antiferromagnet in 40 of 65, gave a net moment to 25 of the 51 antiferromagnets, and gave moments to all 6 that have no magnetic order. Its competing phases and elements may have used any of our builds. Put on one zero, their energies agreed within 0.13 meV per atom in nine of ten, but about one magnetic run in fifty ended in another state."}, "notes": ["The moments are spins alone, and a site's is that within a sphere whose radius is about 0.4 of its atom's shortest bond.", "A label such as Eu1 counts that element's sites, in the structure's order.", "The values with spin–orbit coupling rest on a further run, with no atom moved and the spins started along c. All the others leave it out.", "The polarisation is averaged over about 0.1 eV.", "r²SCAN can make the volume of a compound of divalent Eu 5% too small."], "caution": "Some of these results are doubtful; see the notes after them.", "structure": {"cell": {"a": 32.316, "b": 4.707, "c": 12.264, "beta": 110.3}, "sites": [["Eu", "2a", 0, 0, 0], ["Eu", "4i", 0.0195, 0, 0.6773], ["Eu", "4i", 0.1139, 0, 0.5073], ["Eu", "4i", 0.1252, 0, 0.0127], ["Eu", "4i", 0.1998, 0, 0.3417], ["Eu", "4i", 0.2757, 0, 0.1324], ["Cd", "4i", 0.2213, 0, 0.6629], ["Cd", "4i", 0.3976, 0, 0.2522], ["Cd", "4i", 0.4523, 0, 0.7491], ["Sb", "4i", 0.0906, 0, 0.2317], ["Sb", "4i", 0.1533, 0, 0.7878], ["Sb", "4i", 0.2982, 0, 0.8684], ["Sb", "4i", 0.3094, 0, 0.4766], ["Sb", "4i", 0.453, 0, 0.1125], ["Sb", "4i", 0.4551, 0, 0.4997]], "relaxed_in": "r²SCAN+rVV10", "starting_structure": "a calculated one from the Open Quantum Materials Database"}, "values": {"magnetic_order": "ferromagnetic", "kind_of_order_is_decided_in_this_method": false, "net_moment_μB_per_formula_unit": 76.95, "magnetisation_T": 1.03, "site_moments_μB": {"Eu1": 6.86, "Eu2": 6.92, "Eu3": 6.84, "Eu4": 6.85, "Eu5": 6.88, "Eu6": 6.89, "Sb1": -0.05, "Sb2": -0.04, "Sb3": -0.08, "Sb4": -0.05, "Sb5": -0.07}, "spin_polarisation_at_fermi_level_percent": 83, "with_spin_orbit": {"sizes_of_spin_moments_μB": {"Eu": 6.84}, "net_spin_moment_μB_per_formula_unit": 76.61}, "without_it_on_the_same_k_points": {"sizes_of_spin_moments_μB": {"Eu": 6.87}, "net_spin_moment_μB_per_formula_unit": 76.88}, "list_of_orders": [{"order": "parallel spins", "energy_meV_per_magnetic_atom": 0}, {"order": "spins opposed in none of the Eu6–Eu6 pairs at 3.89 Å, half of the Eu4–Eu5 pairs at 3.92 Å, none of the Eu3–Eu5 pairs at 3.97 Å, half of the Eu1–Eu4 pairs at 3.99 Å and none of the Eu2–Eu2 pairs at 4.09 Å", "energy_meV_per_magnetic_atom": 3.4}, {"order": "spins opposed in none of the Eu6–Eu6 pairs at 3.89 Å, none of the Eu4–Eu5 pairs at 3.92 Å, none of the Eu3–Eu5 pairs at 3.97 Å, all of the Eu1–Eu4 pairs at 3.99 Å and none of the Eu2–Eu2 pairs at 4.09 Å", "energy_meV_per_magnetic_atom": 3.5}, {"order": "spins opposed in all of the Eu6–Eu6 pairs at 3.89 Å, none of the Eu4–Eu5 pairs at 3.92 Å, none of the Eu3–Eu5 pairs at 3.97 Å, none of the Eu1–Eu4 pairs at 3.99 Å and none of the Eu2–Eu2 pairs at 4.09 Å", "energy_meV_per_magnetic_atom": 4.2}]}, "ground_state": {"method": "r²SCAN+rVV10", "program": "dft", "energy_above_hull_meV_per_atom": 0}, "notes_on_the_results": {"notes": ["By their coarse meshes of k-points, the list's energies can be several meV off.", "The magnetic order is undecided, since the lowest states are too close to rank with confidence. One of them has a net moment of 63.0 μB per formula unit, and the values are for another.", "This is the lowest state found from 68 collinear starts. The list's distances and energies, per Eu, are from rougher runs with fewer k-points, on the structure relaxed from parallel spins. With the full k-points, and relaxed only where that promised a gain, the best other state lies 3.4 meV per Eu higher. The list leaves out further states, from +3.8 up.", "It isn't a half-metal: the minority spin has a gap of 0.43 eV, but the Fermi level lies 0.05 eV above it. r²SCAN puts europium's filled 4f states too high, which often closes a gap, and then makes its magnetic order and spin polarisation unreliable. In that functional the crystal's electrons nearly fill whole bands, so the real one may well be a semiconductor.", "Spin–orbit coupling takes the ground state's density of states at the Fermi level from 0.16 to 0.49 per eV per atom.", "r²SCAN+rVV10 can choose the wrong magnetic order in a metal."]}}